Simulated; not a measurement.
{"formula": "NbSbF10", "space_group": "P-1", "property": "Bader charges", "method": {"name": "r²SCAN+rVV10, with Bader's analysis of the density", "program": "our DFT code", "known_error": "In our tests on over 100 crystals, our DFT code's and VASP's mean charges of an element differed by 0.01 e in the median, and by about 0.3 e at most, in perchlorates, where our DFT code's match a calculation with all the electrons."}, "notes": ["Sites are numbered by element in the order of the structure's list, and are given only where an element's atoms differ by 0.05 e or more.", "A Bader charge is not an oxidation state: in a salt it's usually smaller, and in an alloy it also counts how the atoms share the space.", "Our own script averages the atoms' charges, and gives any maximum of the density on a bond between two like atoms of a non-metal or metalloid to those atoms.", "The values leave out spin–orbit coupling.", "The remaining notes are on the crystal's structure and ground state.", "The gap of a halide in r²SCAN+rVV10 is typically 25 to 35% too narrow, by our tests."], "values": {"mean_charges_e": {"Nb": 3.13, "Sb": 3.41, "F": -0.65}, "charges_of_unlike_sites_e": {"F1": -0.55, "F2": -0.59, "F3": -0.74, "F4": -0.61, "F5": -0.68, "F6": -0.69, "F7": -0.74, "F8": -0.69, "F9": -0.68, "F10": -0.57}, "mean_basin_volumes_Å3": {"Nb": 8.9, "Sb": 8.2, "F": 14.6}}, "structure": {"cell": {"a": 5.589, "b": 7.256, "c": 8.991, "alpha": 86.33, "beta": 72.12, "gamma": 79.11}, "sites": [["Nb", "2i", 0.1731, 0.3646, 0.214], ["Sb", "2i", 0.4783, 0.2284, 0.677], ["F", "2i", 0.0119, 0.7876, 0.836], ["F", "2i", 0.0793, 0.3328, 0.4275], ["F", "2i", 0.1771, 0.4327, 0.7154], ["F", "2i", 0.2151, 0.5313, 0.0467], ["F", "2i", 0.2789, 0.0658, 0.6456], ["F", "2i", 0.2236, 0.9483, 0.3469], ["F", "2i", 0.3452, 0.5767, 0.285], ["F", "2i", 0.3769, 0.1927, 0.8939], ["F", "2i", 0.4325, 0.6942, 0.531], ["F", "2i", 0.49, 0.2213, 0.165]], "relaxed_in": "r²SCAN+rVV10", "starting_structure": "a measured one from the Crystallography Open Database"}, "ground_state": {"method": "r²SCAN+rVV10", "program": "our DFT code", "energy_above_hull_meV_per_atom": 0, "magnetic_order": "none"}, "notes_on_the_results": {"notes": ["The basins leave out 4% of the cell, where the density is under 0.001 electrons per bohr³.", "The remaining notes are on the crystal's structure and ground state.", "Its volume ends 10% smaller and its cell's c ends 6% shorter than in the measured structure from which it began. The calculation leaves out thermal and zero-point expansion."]}, "run_times": {"this_property": ["Our DFT code, r²SCAN+rVV10 single point with Bader charges (24 atoms, 120 k-points): 13 s on 16 vCPUs (AMD EPYC)."]}}